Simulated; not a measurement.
{"formula": "As2Te2S", "space_group": "P-1", "property": "Bader charges", "method": {"name": "r²SCAN+rVV10, with Bader's analysis of the density", "program": "our DFT code", "known_error": "In our tests on over 100 crystals, our DFT code's and VASP's mean charges of an element differed by 0.01 e in the median, and by about 0.3 e at most, in perchlorates, where our DFT code's match a calculation with all the electrons."}, "notes": ["A Bader charge is not an oxidation state: in a salt it's usually smaller, and in an alloy it also counts how the atoms share the space.", "Our own script averages the atoms' charges, and gives any maximum of the density on a bond between two like atoms of a non-metal or metalloid to those atoms.", "The values leave out spin–orbit coupling."], "caution": "The crystal's structure or ground state is in some doubt; see the notes after the results.", "structure": {"cell": {"a": 6.094, "b": 6.685, "c": 7.64, "alpha": 80.08, "beta": 79.14, "gamma": 77.26}, "sites": [["As", "2i", 0.0673, 0.2429, 0.2349], ["As", "2i", 0.3547, 0.7342, 0.1245], ["Te", "2i", 0.2194, 0.2193, 0.8892], ["Te", "2i", 0.399, 0.3708, 0.3314], ["S", "2i", 0.2, 0.9068, 0.361]], "relaxed_in": "r²SCAN+rVV10", "starting_structure": "a calculated one from the Alexandria database"}, "values": {"mean_charges_e": {"As": 0.36, "Te": -0.05, "S": -0.61}, "mean_basin_volumes_Å3": {"As": 22.9, "Te": 37.6, "S": 26.5}}, "ground_state": {"method": "r²SCAN+rVV10", "program": "our DFT code", "energy_above_hull_meV_per_atom": 59, "magnetic_order": "none"}, "notes_on_the_results": {"notes": ["The remaining notes are on the crystal's structure and ground state.", "The crystal's relaxation moved far from the starting structure.", "Another structure of this formula, one built by analogy with a form of Bi₂Te₂S, in space group R-3m, whose strongest bonds, judged by their lengths, form layers, lies 28 meV per atom below the crystal.", "In r²SCAN+rVV10, a gap as narrow as this crystal's is often half the real one, or less."]}, "run_times": {"this_property": ["Our DFT code, r²SCAN+rVV10 single point with Bader charges (10 atoms, 144 k-points): 12 s on 16 vCPUs (AMD EPYC)."]}}